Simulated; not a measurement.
{"formula": "CeMnInCl6", "space_group": "P-31c", "property": "magnetic ground state among collinear orders", "method": {"name": "r²SCAN+U+rVV10 (U = 1.7 eV on Mn)", "program": "dft", "known_error": "On oxides and halides with a U in our tests, it told rightly whether a magnet has a net moment or is an antiferromagnet in 158 of 184, missed measured ordered moments by 0.3 μB on average, and gave an order to 10 of 11 that really have none."}, "notes": ["The moments are spins alone, and a site's is that within a sphere whose radius is about 0.4 of its atom's shortest bond.", "r²SCAN leaves the 4f electron of trivalent Ce at the Fermi level, which can make an insulator a metal. A partly filled 4f shell has several states in r²SCAN, and a calculation can end in one that is up to 0.1 eV per atom above the lowest.", "Beside the open 4f shell of trivalent Ce, Eu or Yb, the gap in r²SCAN+U+rVV10 usually opens at the 4f levels, and was 4 to 8 times too narrow in our tests on five oxides.", "The moment on Ce is the spin alone, without the orbital moment, which opposes the spin and is usually larger."], "caution": "Some of these results are doubtful; see the notes after them.", "structure": {"cell": {"a": 6.938, "c": 13.064}, "sites": [["Ce", "2c", "1/3", "2/3", 0.25], ["Mn", "2d", "2/3", "1/3", 0.25], ["In", "2b", 0, 0, 0], ["Cl", "12i", 0.0237, 0.383, 0.6354]], "relaxed_in": "r²SCAN+U+rVV10 (U = 1.7 eV on Mn)", "starting_structure": "a calculated one from the Alexandria database"}, "values": {"magnetic_order": "ferromagnetic", "kind_of_order_is_decided_in_this_method": false, "net_moment_μB_per_formula_unit": 6.0, "magnetisation_T": 0.26, "site_moments_μB": {"Ce": 1.0, "Mn": 4.5}, "list_of_orders": [{"order": "spins opposed in none of the Mn–Mn pairs at 6.94 Å, none of the Ce–Mn pairs at 4.01 Å and half at 6.53 Å", "energy_meV_per_magnetic_atom": 0.0}, {"order": "parallel spins", "energy_meV_per_magnetic_atom": 0}, {"order": "spins opposed in 2/3 of the Mn–Mn pairs at 6.94 Å, 1/3 of the Ce–Mn pairs at 4.01 Å and half at 6.53 Å", "energy_meV_per_magnetic_atom": 0.4}, {"order": "Ce opposed to Mn (spins opposed in none of the Mn–Mn pairs at 6.94 Å, all of the Ce–Mn pairs at 4.01 Å and all at 6.53 Å)", "energy_meV_per_magnetic_atom": 117}]}, "ground_state": {"method": "r²SCAN+U+rVV10", "program": "dft", "energy_above_hull_meV_per_atom": 77}, "notes_on_the_results": {"notes": ["By their coarse meshes of k-points, the list's energies can be several meV off.", "The magnetic order is undecided, since the lowest states are too close to rank with confidence. One of them has opposed spins and no net moment, and the values are for another.", "This is the lowest state found from 12 collinear starts. The list's distances and energies, per Ce or Mn atom, are from rougher runs with fewer k-points, on the structure relaxed from parallel spins. With the full k-points, and relaxed only where that promised a gain, the best other state lies within 0.1 meV per Ce or Mn atom of it. The list leaves out further states, from +0.8 up."]}}